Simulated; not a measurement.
{"formula": "RaPbF4", "space_group": "P4/nmm", "property": "spin–orbit splittings at the band edges", "method": {"name": "r²SCAN with spin–orbit coupling", "program": "dft", "known_error": "In our tests on 11 semiconductors with no atom heavier than tellurium, r²SCAN's split-off energies were typically 5% under the measured ones (in Carrier and Wei, arXiv:cond-mat/0403409), while its gaps are usually too narrow, and its spin splittings have had only one test against measurement (Sakano et al., arXiv:1205.3005)."}, "notes": ["The bands, and so the gap, were made self-consistent with spin–orbit coupling, with no atom moved.", "The crystal has an inversion, which with time reversal keeps every level twofold, so no band's spins are split.", "Coordinates of k are in the reciprocal axes of the conventional cell.", "The remaining notes are on the crystal's structure and ground state.", "Nearly all the compounds of Ra from which the hull is built are copies of like elements' compounds, so a missing competing phase is likelier than usual.", "Without spin–orbit coupling, the gap in r²SCAN+rVV10 of a halide of Tl or Pb is typically about 10% too narrow.", "With spin–orbit coupling a gap in r²SCAN+rVV10 is usually too narrow, so it needn't be nearer the real one than the gap without."], "values": {"r²SCAN_gap_without_the_coupling_eV": 4.63, "r²SCAN_gap_with_the_coupling_eV": 4.37, "valence_top_at": "near k = (0.46, 0.46, 0)", "conduction_bottom_at": "near k = (0.48, 0.48, 0)", "valence_spin_splitting_meV": 0, "valence_spin_splitting_coefficient_α_eV_Å": 0, "conduction_spin_splitting_meV": 0, "conduction_spin_splitting_coefficient_α_eV_Å": 0}, "structure": {"origin_choice": 2, "cell": {"a": 4.552, "c": 10.254}, "sites": [["Ra", "2c", 0.25, 0.25, 0.1398], ["Pb", "2c", 0.25, 0.25, 0.6037], ["F", "2a", 0.75, 0.25, 0], ["F", "2c", 0.25, 0.25, 0.8148], ["F", "4f", 0.75, 0.25, 0.3363]], "relaxed_in": "r²SCAN+rVV10", "starting_structure": "a guess, made by putting other elements into another crystal's structure, with its cell estimated from like compounds, by learned potentials and a fit to DFT's volumes"}, "ground_state": {"method": "r²SCAN+rVV10", "program": "dft", "energy_above_hull_meV_per_atom": 6, "magnetic_order": "none"}, "notes_on_the_results": {"notes": ["Without the coupling, neither edge is a threefold level that lies clear of the other bands, so no split-off energy is given."]}, "run_times": {"this_property": ["r²SCAN single point, 2 runs (12 atoms): 17 s (75 k-points) and 35 s (192 k-points) on 4 vCPUs (Intel Xeon).", "r²SCAN single point with band energies, 2 runs (12 atoms, 75 k-points): 13 s (bands at 8 k-points) and 20 s (bands at 40 k-points) on 4 vCPUs (Intel Xeon).", "r²SCAN+SOC single point with band energies (12 atoms, 75 k-points, with a search for the band edges over many further k-points): 3.8 min on 16 vCPUs (Intel Xeon).", "Together these used 66 vCPU-minutes."]}}